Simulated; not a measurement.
{"guest": "Mo", "face": "W(110)", "about": "Mo in place of W, from the face inwards. That bears on whether it gathers at the face of a growing film of W, or is buried in it.", "method": "Plane-wave PAW DFT in VASP 6.6.1, with its usual datasets at 450 eV. rev-vdW-DF2 made the structures, from the proposals of the learned potential PET-MAD. RPBE, BEEF-vdW and r²SCAN+rVV10 are single points on those, with all lengths scaled to each one's own lattice. The face is an ideal one, in a small cell with no other defect, and energies are electronic unless they say otherwise. The slab is W48, 11.1 Å thick with its lowest 16 atoms held, in a cell of 0.57 nm² by 24.7 Å. Its k-mesh is 3×3 for structures and 5×5 for energies, which are extrapolated from a Gaussian smearing of 0.2 eV, and have a dipole correction. The slab's runs have no spin, and each state was tested for a magnet from one start in rev-vdW-DF2. Against rev-vdW-DF2's, lengths are +0.8% in RPBE, +0.5% in BEEF-vdW, -0.1% in r²SCAN+rVV10. The guest is counted from solid Mo, and the atom that it replaces from solid W.", "search": "One W atom was replaced in each of 3 of its planes. At each site, PET-MAD relaxed 32 starts up to 1.5 Å off the site, and DFT the lowest one or two that stayed within 2.4 Å of it and left the other atoms on theirs. Any structure in which whole planes of the film had slid was set aside, even if lower, since these values are for the unfaulted film. The guest may be lower between the atoms, on top of the face, or where a neighbour has filled the site, none of which is sought here, and nor is any barrier.", "known_errors": ["Our check against measurements, mostly quoted ones, had only lone atoms in pure metals, with no halogen and only two on a lattice site. It added the interstitials' zero-point energies. For the deepest H's energy against the enthalpy of solution in the bulk, in 14 cases (H), rev-vdW-DF2 was off by a mean 0.11 eV (24% of their mean size), and by 21% in the changes between them, which met our mark. The first figure is 42% in RPBE, 52% in BEEF-vdW and 23% in r²SCAN+rVV10. For the face's state against the deepest, beside the enthalpy of segregation, in 15 cases (C, S, Si and H), rev-vdW-DF2 was off by a mean 0.29 eV (23% of their mean size), and by 56% in the changes between them, which missed our mark. The first figure is 25% in RPBE, 25% in BEEF-vdW and 30% in r²SCAN+rVV10. Those on a lattice site were off by 0.70 eV (50%) and 0.75 eV (79%), against measurements that we had marked beforehand as weak.", "In random samples, the differences between a case's states and tops moved by a mean 0.01 eV (1% of their mean size) and at most 0.10 eV, in 174 cases, with two more k-points each way in rev-vdW-DF2. Lone atoms' formation energies then moved by a mean 0.01 eV (1% of their mean size) and at most 0.14 eV, in 171 cases. The Bader charges' grid wasn't tested.", "Our DFT code, a second code with its own datasets, differed on the energies between states and tops by a mean 0.02 eV (1% of their mean size) and at most 0.14 eV, in 122 cases, and in r²SCAN+rVV10 by a mean 0.02 eV (1% of their mean size) and at most 0.15 eV, in 122 cases. It didn't repeat the formation energies.", "On lattice sites, a larger slab moved those differences in rev-vdW-DF2 by a mean 0.11 eV (13% of their mean size) and at most 0.53 eV, in 18 cases, and the formation energies by a mean 0.09 eV (5% of their mean size) and at most 0.59 eV, in 20 cases.", "Between the atoms, a larger slab moved those differences in rev-vdW-DF2 by a mean 0.08 eV (4% of their mean size) and at most 0.37 eV, in 9 cases, and the formation energies by a mean 0.05 eV (4% of their mean size) and at most 0.20 eV, in 9 cases.", "With three times the starts, on the same potential, 1 of 119 states and 1 of 15 tops were new or over 0.05 eV lower."], "sites": [{"site_under_the_outermost_atoms_Å": 0.0, "the_guest_lies": "in the site", "formation_energy_eV": {"rev-vdW-DF2": -0.18, "RPBE": -0.18, "BEEF-vdW": -0.2, "r²SCAN+rVV10": -0.19, "range": "0.02 eV, 11% of their mean size", "signs": "agree"}, "energy_over_that_at_4.4_Å_eV": {"rev-vdW-DF2": -0.15, "RPBE": -0.15, "BEEF-vdW": -0.18, "r²SCAN+rVV10": -0.16, "range": "0.03 eV, 19% of their mean size", "signs": "agree"}, "in_rev-vdW-DF2": {"move_off_the_site_Å": 0.01, "height_over_the_clean_face's_outermost_atoms_Å": 0.01, "nearest_neighbours_Å": {"W": [2.69, 2.69, 2.75, 2.75, 2.75, 2.75, 3.13, 3.13, 3.18, 3.18]}, "bader_charge_e": 0.04, "largest_move_of_a_film_atom_Å": 0.01, "it_and_its_neighbours_Å": "Mo 0.00 0.00 0.01; W 1.29 -0.92 -2.16; W -1.29 0.92 -2.16; W -2.59 -0.91 -0.01; W -0.01 2.75 -0.01; W 0.01 -2.75 -0.01; W 2.59 0.91 -0.01; W -1.29 -1.83 -2.17; W 1.29 1.83 -2.17; W -2.60 1.84 -0.01; W 2.60 -1.84 -0.01"}}, {"site_under_the_outermost_atoms_Å": 2.2, "the_guest_lies": "in the site", "formation_energy_eV": {"rev-vdW-DF2": -0.04, "RPBE": -0.04, "BEEF-vdW": -0.04, "r²SCAN+rVV10": -0.04, "range": "0.00 eV, of values near zero", "signs": "agree"}, "energy_over_that_at_4.4_Å_eV": {"rev-vdW-DF2": -0.01, "RPBE": -0.01, "BEEF-vdW": -0.01, "r²SCAN+rVV10": -0.01, "range": "0.00 eV, of values near zero", "signs": "too near zero to tell"}, "in_rev-vdW-DF2": {"move_off_the_site_Å": 0.0, "height_over_the_clean_face's_outermost_atoms_Å": -2.17, "nearest_neighbours_Å": {"W": [2.68, 2.68, 2.74, 2.74, 2.74, 2.74, 2.75, 2.75, 3.12, 3.12, 3.17, 3.17, 3.18, 3.18]}, "bader_charge_e": 0.15, "largest_move_of_a_film_atom_Å": 0.01, "it_and_its_neighbours_Å": "Mo 0.00 0.00 -2.17; W -1.29 0.91 -0.01; W 1.29 -0.92 -0.01; W -2.59 -0.91 -2.17; W 0.00 2.74 -2.17; W 0.00 -2.74 -2.17; W 2.59 0.91 -2.17; W 1.29 -0.92 -4.42; W -1.29 0.92 -4.42; W 1.30 1.83 0.00; W -1.30 -1.83 0.00; W -2.59 1.83 -2.17; W 2.59 -1.83 -2.17; W 1.29 1.83 -4.42; W -1.29 -1.83 -4.42"}}, {"site_under_the_outermost_atoms_Å": 4.4, "the_guest_lies": "in the site", "formation_energy_eV": {"rev-vdW-DF2": -0.03, "RPBE": -0.03, "BEEF-vdW": -0.03, "r²SCAN+rVV10": -0.03, "range": "0.00 eV, of values near zero", "signs": "too near zero to tell"}, "in_rev-vdW-DF2": {"move_off_the_site_Å": 0.0, "height_over_the_clean_face's_outermost_atoms_Å": -4.42, "nearest_neighbours_Å": {"W": [2.74, 2.74, 2.74, 2.74, 2.74, 2.74, 2.75, 2.75, 3.17, 3.17, 3.17, 3.17, 3.18, 3.18]}, "bader_charge_e": 0.13, "largest_move_of_a_film_atom_Å": 0.01, "it_and_its_neighbours_Å": "Mo 0.00 0.00 -4.42; W 1.29 -0.91 -6.66; W -1.29 0.92 -6.66; W 2.59 0.91 -4.42; W 0.00 2.74 -4.42; W 0.00 -2.74 -4.42; W -2.59 -0.91 -4.42; W -1.29 0.92 -2.17; W 1.30 -0.92 -2.17; W -1.29 -1.83 -6.66; W 1.29 1.83 -6.66; W 2.59 -1.83 -4.42; W -2.59 1.83 -4.42; W -1.29 -1.83 -2.17; W 1.30 1.83 -2.17"}}], "run_times": ["rev-vdW-DF2 single points on a crystal at several volumes in VASP, 2 runs (1 atoms): 353 to 403 s each on 16 vCPUs (AMD EPYC).", "RPBE single points on a crystal at several volumes in VASP, 2 runs (1 atoms): 21 to 25 s each on 16 vCPUs (AMD EPYC).", "BEEF-vdW single points on a crystal at several volumes in VASP, 2 runs (1 atoms): 228 to 420 s each on 16 vCPUs (AMD EPYC, Intel Xeon).", "r²SCAN+rVV10 single points on a crystal at several volumes in VASP, 2 runs (1 atoms): 94 s each on 16 vCPUs (AMD EPYC).", "a search with the learned potential PET-MAD, 4 runs (48 atoms): 34 to 45 s each on 16 vCPUs (AMD EPYC, Intel Xeon).", "rev-vdW-DF2 relaxation of a slab in VASP, with the learned potential PET-MAD choosing the steps, 5 runs (48 atoms): 678 to 929 s each on 16 vCPUs (AMD EPYC, Intel Xeon).", "rev-vdW-DF2 single point on a slab in VASP, with Bader's charges by critic2, 4 runs (48 atoms): 610 to 1,098 s each on 16 vCPUs (AMD EPYC).", "RPBE, BEEF-vdW and r²SCAN+rVV10 single points on a slab in VASP, 4 runs (48 atoms): 2,260 to 5,076 s each on 16 vCPUs (AMD EPYC).", "rev-vdW-DF2 test for spin in VASP, 4 runs (48 atoms): 1,117 to 2,354 s each on 16 vCPUs (AMD EPYC)."]}